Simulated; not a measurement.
{"formula": "NaCd6F12", "space_group": "R-3", "property": "relaxed structure and formation energy", "method": {"name": "r²SCAN", "program": "dft", "known_error": "On oxides and halides in our tests, it missed measured formation enthalpies by 0.07 eV per atom and volumes by 1% on average. Its competing phases and elements may have used any of our builds. Put on one zero, their energies agreed within 0.13 meV per atom in nine of ten, but about one magnetic run in fifty ended in another state."}, "notes": ["A learned potential took the relaxation's first steps, and DFT finished it. No distortion of lower symmetry was looked for, except any that an order of spins or orbitals brings, so the crystal may be unstable against one.", "The hull is built from a list of measured and predicted phases of these elements, in the same method. Most of those were relaxed by a learned potential and then loosely by DFT, which in a few left the potential's cell as it was.", "The states at the Fermi level are averaged over about 0.1 eV.", "A label such as F1 counts that element's sites, in the structure's order.", "The formation energy is relative to bcc Na, hcp Cd and F₂ molecules.", "Our list of phases has no other structure of this formula, so none was compared."], "caution": "Some of these results are doubtful; see the notes after them.", "structure": {"cell": {"a": 10.121, "c": 9.224}, "sites": [["Na", "3a", 0, 0, 0], ["Cd", "18f", 0.0513, 0.2599, 0.655], ["F", "18f", 0.0384, 0.2177, 0.3958], ["F", "18f", 0.0402, 0.2188, 0.8941]], "relaxed_in": "r²SCAN", "before_relaxation": {"source": "a calculated one from the Alexandria database", "space_group": "R-3", "cell": {"a": 10.312, "c": 9.418}, "sites": [["Na", "3a", 0, 0, 0], ["Cd", "18f", 0.05, 0.259, 0.6552], ["F", "18f", 0.0371, 0.2165, 0.3949], ["F", "18f", 0.0377, 0.2181, 0.893]]}}, "values": {"formation_energy_eV_per_atom": -2.426, "energy_above_hull_meV_per_atom": 52, "cohesive_energy_eV_per_atom": 3.38, "band_gap_eV": 0.0, "states_at_fermi_level_per_eV_per_atom": 0.07, "unenhanced_sommerfeld_coefficient_mJ_per_K2_per_mol_of_atoms": 0.17, "density_g_per_cm3": 5.63, "volume_Å3_per_atom": 14.36, "magnetic_order": "none", "dimensions_of_bonding": 3, "is_polar": false, "nearest_neighbours_Å": {"Cd–F": 2.24, "Na–F": 2.26}, "neighbours": {"Na": "6 F at 2.26 Å [NaF₆ octahedron, angles 77 to 103°]", "Cd": "7 F at 2.24 to 2.48 Å", "F1": "4 Cd at 2.26 to 2.42 Å", "F2": "3 Cd (2 at 2.24 and 1 at 2.48 Å) and 1 Na at 2.26 Å"}, "shortest_distances_of_other_pairs_Å": {"Cd–Cd": 3.62, "Na–Cd": 3.65}, "lowest_mixture_of_other_formulas": [{"formula": "CdF2", "space_group": "Fm-3m", "share_of_atoms": 0.868, "formation_energy_eV_per_atom": -2.495, "structure_is_from": "the Materials Project"}, {"formula": "NaF", "space_group": "Fm-3m", "share_of_atoms": 0.105, "formation_energy_eV_per_atom": -2.951, "structure_is_from": "the Materials Project"}, {"formula": "Cd", "share_of_atoms": 0.026}], "energy_above_that_mixture_meV_per_atom": 52}, "notes_on_the_results": {"notes": ["Through its 6 F, Na shares edges with 6 Cd, and corners with 6 Cd. Through its 7 F, Cd shares edges with 1 Na and 8 Cd, and corners with 1 Na and 2 Cd.", "The relaxed crystal is itself among the listed phases, one from Alexandria.", "No lower state came from starting with parallel spins.", "Its Fermi level lies about 1.5 eV above a gap of about 3.7 eV, with 1 electron between them for every 19 atoms.", "In our runs, under 1% of the halogen-rich crystals that began from a measured structure were metals without moments. So the real crystal may distort, split its valences or take moments, and have a gap, though HSE06 seldom opened one in such a metal's own structure."]}, "run_times": {"relaxation_and_ground_state": ["The learned potential PET-MAD, first guess at the structure, which DFT may not use (19 atoms): 14 s on 4 vCPUs (Intel Xeon).", "r²SCAN single point, 2 runs (19 atoms): 18 s (100 k-points, light settings) and 22 s (54 k-points, spin-polarised) on 4 vCPUs (Intel Xeon).", "r²SCAN single point, 3 runs (19 atoms): from 7 s to 10 s (both of those: 100 k-points, spin-polarised, light settings) on 16 vCPUs (Intel Xeon), summing to 27 s.", "r²SCAN relaxation (19 atoms, 160 k-points, 8 steps): 29 s on 16 vCPUs (Intel Xeon).", "r²SCAN single point with band energies (19 atoms, 160 k-points, bands at 172 k-points): 25 s on 16 vCPUs (Intel Xeon).", "Together these used 25 vCPU-minutes."]}}